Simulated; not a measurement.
{"formula": "FeNi5Pt6", "space_group": "Cmmm", "property": "orbital make-up of the electronic states", "method": {"name": "r²SCAN, with Löwdin's projections of the states", "program": "our DFT code", "known_error": "In our tests on 61 crystals, our DFT code and VASP agreed within 0.05 eV on a centre and 1 point on a share nine times in ten, but another choice of orbitals often changes a share by 10 to 60% of itself, and typically moves a centre by 0.1 eV, or by 0.3 for an early metal's d and 0.7 for a metal's p."}, "notes": ["Our DFT code projects the states on free atoms' orbitals, made orthogonal by Löwdin's method, and our own script averages over energy, so counts and shares are approximate.", "A shell's centre is the mean energy of the middle 80% of its filled states, over all its element's atoms, and its marks are the means around their 10% and 90% points. Its count includes its share of the bonds, so a formally empty shell has one too.", "Energies are from the Fermi level, and states are counted down to −12 eV. A shell may have gaps between its marks, so its centre is a mean and needn't be a level. Weight in a distant band can pull a mark far out, and the centre too.", "Densities of states are of both spins, and are converged to about 5%, except beside narrow peaks and in dips. Those at the Fermi level are averaged over about 0.1 eV, so beside a steep edge they take in its tail.", "The rest of the states lies in shells that aren't named, such as most elements' outer s, or in no orbital, as between the atoms. Most metals' empty p shells aren't projected on, so their neighbours' counts and shares take in part of that weight.", "These states are calculated without spin–orbit coupling, which would split Pt 5d.", "The remaining notes are on the crystal's structure and ground state.", "r²SCAN can give a metal moments that are too large, or that the real one lacks, and can choose the wrong order."], "values": {"filled_shells": {"Fe 3d": {"electrons_per_atom": 6.4, "centre_eV": -3.84, "lower_mark_eV": -6.0, "upper_mark_eV": -1.1}, "Ni 3d": {"electrons_per_atom": 8.7, "centre_eV": -2.07, "lower_mark_eV": -4.4, "upper_mark_eV": -0.6}, "Pt 5d": {"electrons_per_atom": 9.0, "centre_eV": -3.73, "lower_mark_eV": -6.1, "upper_mark_eV": -1.1}}, "states_at_the_fermi_level_per_eV_per_atom": 0.83, "mean_states_per_eV_per_atom_in_ranges_from_the_fermi_level": {"−1.5 to 0 eV": 1.5, "−0.3 to 0 eV": 0.87, "0 to 0.3 eV": 0.81, "0 to 1.5 eV": 0.7}, "shares_at_the_fermi_level_percent": {"Ni 3d": 58, "Pt 5d": 28, "Fe 3d": 3, "the rest": 11}, "states_at_the_fermi_level_per_eV_per_atom_of_its_element": {"Fe 3d": 0.32, "Ni 3d": 1.15, "Pt 5d": 0.47}}, "structure": {"cell": {"a": 3.832, "b": 11.5, "c": 7.216}, "sites": [["Fe", "2a", 0, 0, 0], ["Ni", "2d", 0, 0, 0.5], ["Ni", "4i", 0, 0.3338, 0], ["Ni", "4j", 0, 0.3368, 0.5], ["Pt", "4l", 0, 0.5, 0.2477], ["Pt", "8n", 0, 0.1674, 0.2503]], "relaxed_in": "r²SCAN", "starting_structure": "a calculated one from the Open Quantum Materials Database"}, "ground_state": {"method": "r²SCAN", "program": "our DFT code", "energy_above_hull_meV_per_atom": 0, "magnetic_order": "ferromagnetic"}, "notes_on_the_results": {"notes": ["Within 1.5 eV of the Fermi level the density of states, per eV and atom and averaged over about 0.1 eV, is highest (2.27) at −1.45 eV. Within 1.5 eV of the Fermi level it is lowest (0.35) at the upper end of that range."]}, "run_times": {"this_property": ["Our DFT code, r²SCAN single point with density of states (12 atoms, 500 k-points, 2,916-point k-mesh for the density of states, spin-polarised): 2.3 min on 16 vCPUs (AMD EPYC)."]}}